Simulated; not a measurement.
{"formula": "Sn4SF6", "space_group": "Cmc2_1", "property": "orbital make-up of the electronic states", "method": {"name": "r²SCAN+rVV10, with Löwdin's projections of the states", "program": "our DFT code", "known_error": "In our tests on 61 crystals, our DFT code and VASP agreed within 0.05 eV on a centre and 1 point on a share nine times in ten, but another choice of orbitals often changes a share by 10 to 60% of itself, and typically moves a centre by 0.1 eV, or by 0.3 for an early metal's d and 0.7 for a metal's p."}, "notes": ["Our DFT code projects the states on free atoms' orbitals, made orthogonal by Löwdin's method, and our own script averages over energy, so counts and shares are approximate.", "A shell's centre is the mean energy of the middle 80% of its filled states, over all its element's atoms, and its marks are the means around their 10% and 90% points. Its count includes its share of the bonds, so a formally empty shell has one too.", "What a shell has below the lowest energy that is counted, as in the 2s bands of N, O and F, is left out, so its count can be short.", "Energies are from the valence-band top, and states are counted down to −12 eV, or −17 for Sn 5s. A shell may have gaps between its marks, so its centre is a mean and needn't be a level. Weight in a distant band can pull a mark far out, and the centre too.", "The shares of the highest filled and the lowest empty state are means over any states that are degenerate with them. Those within 0.3 eV can differ, since a flatter band nearby can outweigh that state.", "The rest of the states lies in shells that aren't named, such as most elements' outer s, or in no orbital, as between the atoms.", "These states are calculated without spin–orbit coupling, which would split Sn 5p.", "The remaining notes are on the crystal's structure and ground state.", "The gap of a halide in r²SCAN+rVV10 is typically 25 to 35% too narrow, by our tests."], "values": {"filled_shells": {"Sn 5s": {"electrons_per_atom": 1.7, "centre_eV": -4.42, "lower_mark_eV": -8.3, "upper_mark_eV": -0.6}, "Sn 5p": {"electrons_per_atom": 1.0, "centre_eV": -3.55, "lower_mark_eV": -6.5, "upper_mark_eV": -0.7}, "S 3p": {"electrons_per_atom": 4.7, "centre_eV": -1.98, "lower_mark_eV": -5.2, "upper_mark_eV": -0.5}, "F 2p": {"electrons_per_atom": 5.6, "centre_eV": -5.13, "lower_mark_eV": -7.3, "upper_mark_eV": -3.6}}, "shares_within_0.3_eV_of_the_valence_band_top_percent": {"Sn 5s": 37, "S 3p": 33, "Sn 5p": 17, "F 2p": 12, "the rest": 2}, "shares_within_0.3_eV_of_the_conduction_band_bottom_percent": {"Sn 5p": 76, "F 2p": 8, "Sn 5s": 3, "S 3p": 1, "the rest": 12}, "shares_of_the_highest_filled_state_percent": {"Sn 5s": 41, "S 3p": 25, "Sn 5p": 18, "F 2p": 14, "the rest": 1}, "shares_of_the_lowest_empty_state_percent": {"Sn 5p": 77, "F 2p": 9, "Sn 5s": 2, "S 3p": 1, "the rest": 11}}, "structure": {"cell": {"a": 8.444, "b": 12.24, "c": 8.671}, "sites": [["Sn", "4a", 0, 0.1535, 0], ["Sn", "4a", 0, 0.3185, 0.4249], ["Sn", "8b", 0.226, 0.4211, 0.893], ["S", "4a", 0, 0.3401, 0.1306], ["F", "4a", 0, 0.1447, 0.4487], ["F", "4a", 0, 0.3801, 0.7823], ["F", "8b", 0.1778, 0.1, 0.1661], ["F", "8b", 0.2479, 0.2486, 0.8909]], "relaxed_in": "r²SCAN+rVV10", "starting_structure": "a calculated one from the Materials Project"}, "ground_state": {"method": "r²SCAN+rVV10", "program": "our DFT code", "energy_above_hull_meV_per_atom": 70, "magnetic_order": "none"}, "notes_on_the_results": {"notes": ["The remaining notes are on the crystal's structure and ground state.", "Another structure of this formula, one from the Materials Project in space group R3, lies 12 meV per atom below the crystal."]}, "run_times": {"this_property": ["Our DFT code, r²SCAN+rVV10 single point with density of states (22 atoms, 48 k-points, 448-point k-mesh for the density of states): 63 s on 16 vCPUs (AMD EPYC)."]}}